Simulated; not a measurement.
{"formula": "La2CuAsS5", "space_group": "Cmc2_1", "property": "spin–orbit splittings at the band edges", "method": {"name": "r²SCAN with spin–orbit coupling", "program": "dft", "known_error": "In our tests on 11 semiconductors with no atom heavier than tellurium, r²SCAN's split-off energies were typically 5% under the measured ones (in Carrier and Wei, arXiv:cond-mat/0403409), while its gaps are usually too narrow, and its spin splittings have had only one test against measurement (Sakano et al., arXiv:1205.3005)."}, "notes": ["The bands, and so the gap, were made self-consistent with spin–orbit coupling, with no atom moved.", "Coordinates of k are in the reciprocal axes of the conventional cell.", "The remaining notes are on the crystal's structure and ground state.", "r²SCAN puts Cu's and Ag's filled d levels too high, so such a compound's gap is typically 0.6 to 1.1 eV too narrow, and can close."], "values": {"r²SCAN_gap_without_the_coupling_eV": 0.82, "r²SCAN_gap_with_the_coupling_eV": 0.81, "valence_top_at": "near k = (0.38, 1, 0)", "conduction_bottom_at": "zone-boundary point k = (0, 1, 0)", "valence_spin_splitting_meV": 20, "conduction_spin_splitting_meV": 0, "conduction_spin_splitting_coefficient_α_eV_Å": 0.12}, "structure": {"cell": {"a": 4.062, "b": 17.313, "c": 11.367}, "sites": [["La", "4a", 0, 0.1175, 0], ["La", "4a", 0, 0.1215, 0.3764], ["Cu", "4a", 0, 0.2455, 0.5748], ["As", "4a", 0, 0.4098, 0.2099], ["S", "4a", 0, 0.0355, 0.6229], ["S", "4a", 0, 0.3014, 0.3625], ["S", "4a", 0, 0.3091, 0.0368], ["S", "4a", 0, 0.3538, 0.6854], ["S", "4a", 0, 0.4919, 0.3892]], "relaxed_in": "r²SCAN", "starting_structure": "a calculated one from the Alexandria database"}, "ground_state": {"method": "r²SCAN", "program": "dft", "energy_above_hull_meV_per_atom": 109, "magnetic_order": "none"}, "notes_on_the_results": {"notes": ["Without the coupling, neither edge is a threefold level that lies clear of the other bands, so no split-off energy is given.", "Spins at the valence edge: the band's two branches lie 20 meV apart, with their spins along [0 1 0]. The edge is a valley away from the k-points at which time reversal makes them meet, so it has no linear coefficient. Of such points the band comes nearest to the edge at the zone-boundary point k = (0.5, 0.5, 0), 200 meV lower, near which its branches part by 2αk, with α of 0.10 eV Å along [3 −2 0] and next to nothing across it.", "Spins at the conduction edge: the band's two branches lie within 1 meV of each other. Near the zone-boundary point k = (0, 1, 0) they part by 2αk, with a linear coefficient α of 0.12 eV Å along [1 0 0] and next to nothing across it. The spins keep mostly to one axis, along [0 1 0]. Their component along it makes up 92% of their squared length, with each direction of k weighted by its splitting squared. Rashba's pattern makes up 23% of the spins' squared length, with the same weights."]}, "run_times": {"this_property": ["r²SCAN+SOC single point with band energies (18 atoms, 40 k-points, with a search for the band edges over many further k-points): 1.8 min on 16 vCPUs (AMD EPYC)."]}}